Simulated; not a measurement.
{"formula": "La4GeP2", "space_group": "Cmcm", "property": "Bader charges", "method": {"name": "r²SCAN+rVV10, with Bader's analysis of the density", "program": "our DFT code", "known_error": "In our tests on over 100 crystals, our DFT code's and VASP's mean charges of an element differed by 0.01 e in the median, and by about 0.3 e at most, in perchlorates, where our DFT code's match a calculation with all the electrons."}, "notes": ["Sites are numbered by element in the order of the structure's list, and are given only where an element's atoms differ by 0.05 e or more.", "A Bader charge is not an oxidation state: in a salt it's usually smaller, and in an alloy it also counts how the atoms share the space.", "Our own script averages the atoms' charges, and gives any maximum of the density on a bond between two like atoms of a non-metal or metalloid to those atoms.", "Electrons between the atoms, as in an electride, count as an atom's unless the density has a maximum there."], "caution": "The crystal's structure or ground state is in some doubt; see the notes after the results.", "structure": {"cell": {"a": 4.279, "b": 13.794, "c": 14.202}, "sites": [["La", "4a", 0, 0, 0], ["La", "4c", 0, 0.4496, 0.25], ["La", "8f", 0, 0.2738, 0.6229], ["Ge", "4c", 0, 0.1073, 0.25], ["P", "8f", 0, 0.3625, 0.0609]], "relaxed_in": "r²SCAN+rVV10", "starting_structure": "a calculated one from the Alexandria database"}, "values": {"mean_charges_e": {"La": 1.41, "Ge": -1.97, "P": -1.85}, "charges_of_unlike_sites_e": {"La1": 1.56, "La2": 1.32, "La3": 1.39}, "mean_basin_volumes_Å3": {"La": 26.2, "Ge": 40.1, "P": 32.3}}, "ground_state": {"method": "r²SCAN+rVV10", "program": "our DFT code", "energy_above_hull_meV_per_atom": 37, "magnetic_order": "ferromagnetic", "kind_of_order_is_decided_in_this_method": false}, "notes_on_the_results": {"notes": ["The remaining notes are on the crystal's structure and ground state.", "The magnetic order is undecided, since a rougher run with opposed spins, which are slight within the atomic spheres, ended near or below parallel spins and wasn't followed up. DFT often gives a metal weak moments that the real one lacks, so this one's may not be real."]}, "run_times": {"this_property": ["Our DFT code, r²SCAN+rVV10 single point with Bader charges (14 atoms, 240 k-points, spin-polarised): 71 s on 16 vCPUs (AMD EPYC)."]}}